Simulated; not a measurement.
{"formula": "SrDy2S4", "space_group": "Pnma", "property": "phonon spectrum", "method": {"name": "harmonic phonons by finite displacements in r²SCAN", "program": "Our DFT code for the forces and phonopy 4.13 for the interpolation, with our own scripts for the force constants and sums", "known_error": "In our tests of r²SCAN on insulators without moments, the highest optical frequency at Γ, without any longitudinal shift, was typically 1.3% from the measured one (91 crystals) and the entropy at 298 K 1.2% (62), with nine in ten within about 6 and 4%, but one soft polar mode was 30% too low."}, "notes": ["The force constants are from frozen waves at 8 distinct wavevectors, on a superlattice that is at least 7 Å across.", "The LO–TO splitting is from Born charges and ε∞ found by perturbation theory in our DFT code with r²SCAN.", "The optical frequencies at Γ are without the shift of the longitudinal modes.", "On a superlattice under 10 Å across the displacements may be off by 5% or more, since it has few of the long waves on which they rest.", "The sums over the modes are given whether or not the crystal survives to each temperature, and leave out anharmonicity and thermal expansion.", "The sums also lack the part of the 4f electrons that are held in the core.", "An instability between the calculated wavevectors could be missed, as could a weak one to a uniform strain.", "The Debye temperature is that of a Debye spectrum with the same mean frequency, and can lie far from the usual one, which rests on the sound waves.", "The dispersion's lines are in the reciprocal axes of the conventional cell, and run from Γ up to the wave that doubles the primitive cell. A point with * is interpolated, which is least sure for the lowest branches, and can make a real mode imaginary. At ζ = 0 the longitudinal modes have their shift for that direction. On a superlattice under 10 Å across, a low mode with * can be off by half or more, as one was in our test of HfVGe.", "Wavevectors q are in the reciprocal axes of the conventional cell.", "Our tests of these vibrations against measurement had no crystal with a partly filled 4f shell in the core.", "The remaining notes are on the crystal's structure and ground state.", "Dy is calculated as trivalent, with its 4f electrons held in the core, so their moment and levels are left out. Its PAW file is pslibrary's, regenerated with an added f projector that was set by agreement with VASP.", "The gap in r²SCAN is usually too narrow, but the 4f levels that are left out, above all Pr's and Tb's, can really lie inside a wide gap, and make the real one narrower still."], "structure": {"cell": {"a": 12.018, "b": 3.986, "c": 14.331}, "sites": [["Sr", "4c", 0.2421, 0.25, 0.1619], ["Dy", "4c", 0.0674, 0.25, 0.3897], ["Dy", "4c", 0.0813, 0.25, 0.8992], ["S", "4c", 0.0859, 0.25, 0.5783], ["S", "4c", 0.2929, 0.25, 0.8259], ["S", "4c", 0.3704, 0.25, 0.5272], ["S", "4c", 0.4767, 0.25, 0.284]], "relaxed_in": "r²SCAN", "starting_structure": "a calculated one from the Materials Project"}, "values": {"has_imaginary_modes": false, "highest_frequency_cm-1": 352, "optical_frequencies_at_gamma_cm-1": [41, 41, 48, 51, 53, 56, 58, 63, 63, 64, 70, 72, 73, 79, 79, 82, 86, 86, 87, 90, 94, 99, 99, 104, 110, 117, 117, 121, 125, 132, 134, 136, 139, 141, 141, 148, 153, 185, 186, 186, 190, 192, 193, 195, 195, 199, 204, 205, 211, 213, 214, 215, 217, 220, 220, 221, 222, 223, 226, 227, 237, 238, 238, 239, 240, 241, 253, 259, 260, 261, 279, 281, 285, 285, 297, 301, 305, 331, 334, 339, 348], "highest_longitudinal_frequency_at_gamma_cm-1": 352, "frequencies_at_zone_boundary_cm-1": {"q = (0, 0, 1/2)": [25, 25, 31, 31, 53, 53, 54, 54, 57, 57, 64, 64, 64, 64, 67, 67, 71, 71, 86, 86, 88, 88, 89, 89, 96, 96, 111, 111, 115, 115, 126, 126, 133, 133, 139, 139, 146, 146, 148, 148, 188, 188, 189, 189, 192, 192, 198, 198, 204, 204, 212, 212, 214, 214, 217, 217, 219, 219, 222, 222, 227, 227, 235, 235, 237, 237, 239, 239, 256, 256, 261, 261, 280, 280, 285, 285, 300, 300, 302, 302, 336, 336, 350, 350], "q = (1/2, 0, 0)": [29, 29, 32, 32, 50, 50, 54, 54, 56, 56, 61, 61, 61, 61, 71, 71, 78, 78, 86, 86, 86, 86, 88, 88, 101, 101, 110, 110, 118, 118, 125, 125, 132, 132, 138, 138, 143, 143, 151, 151, 185, 185, 189, 189, 191, 191, 201, 201, 202, 202, 208, 208, 216, 216, 219, 219, 222, 222, 223, 223, 234, 234, 237, 237, 237, 237, 238, 238, 246, 246, 259, 259, 281, 281, 284, 284, 298, 298, 308, 308, 333, 333, 343, 343], "q = (1/2, 0, 1/2)": [40, 40, 41, 41, 44, 44, 45, 45, 63, 63, 64, 64, 69, 69, 70, 70, 71, 71, 85, 85, 86, 86, 88, 88, 94, 94, 98, 98, 123, 123, 125, 125, 138, 138, 141, 141, 143, 143, 147, 147, 186, 186, 188, 188, 196, 196, 198, 198, 203, 203, 208, 208, 216, 216, 221, 221, 221, 221, 222, 222, 230, 230, 237, 237, 238, 238, 238, 238, 251, 251, 258, 258, 281, 281, 284, 284, 301, 301, 302, 302, 340, 340, 341, 341], "q = (0, 1/2, 0)": [68, 68, 74, 74, 74, 74, 75, 75, 81, 81, 82, 82, 86, 86, 87, 87, 91, 91, 93, 93, 105, 105, 106, 106, 114, 114, 127, 127, 132, 132, 133, 133, 138, 138, 146, 146, 154, 154, 157, 157, 179, 179, 182, 182, 203, 203, 204, 204, 213, 213, 215, 215, 226, 226, 230, 230, 238, 238, 239, 239, 240, 240, 244, 244, 245, 245, 257, 257, 261, 261, 262, 262, 263, 263, 271, 271, 288, 288, 293, 293, 312, 312, 313, 313], "q = (0, 1/2, 1/2)": [69, 69, 72, 72, 74, 74, 75, 75, 82, 82, 82, 82, 86, 86, 87, 87, 88, 88, 92, 92, 105, 105, 105, 105, 117, 117, 130, 130, 130, 130, 132, 132, 139, 139, 143, 143, 153, 153, 159, 159, 179, 179, 182, 182, 203, 203, 203, 203, 214, 214, 214, 214, 229, 229, 231, 231, 232, 232, 238, 238, 243, 243, 244, 244, 250, 250, 256, 256, 259, 259, 261, 261, 265, 265, 268, 268, 288, 288, 294, 294, 312, 312, 313, 313], "q = (1/2, 1/2, 0)": [70, 70, 70, 70, 75, 75, 75, 75, 81, 81, 81, 81, 87, 87, 87, 87, 93, 93, 93, 93, 106, 106, 106, 106, 119, 119, 119, 119, 131, 131, 131, 131, 143, 143, 143, 143, 157, 157, 157, 157, 181, 181, 181, 181, 204, 204, 204, 204, 215, 215, 215, 215, 226, 226, 226, 226, 237, 237, 237, 237, 244, 244, 244, 244, 251, 251, 251, 251, 260, 260, 260, 260, 267, 267, 267, 267, 291, 291, 291, 291, 312, 312, 312, 312], "q = (1/2, 1/2, 1/2)": [71, 71, 71, 71, 75, 75, 75, 75, 83, 83, 83, 83, 87, 87, 87, 87, 91, 91, 91, 91, 104, 104, 104, 104, 122, 122, 122, 122, 131, 131, 131, 131, 141, 141, 141, 141, 157, 157, 157, 157, 181, 181, 181, 181, 204, 204, 204, 204, 215, 215, 215, 215, 228, 228, 228, 228, 235, 235, 235, 235, 245, 245, 245, 245, 252, 252, 252, 252, 261, 261, 261, 261, 265, 265, 265, 265, 292, 292, 292, 292, 312, 312, 312, 312]}, "dispersion_cm-1": {"(ζ, 0, 0)": {"ζ = 0": [0, 0, 0, 41, 43, 48, 51, 53, 56, 58, 63, 63, 64, 70, 72, 73, 79, 79, 82, 86, 86, 87, 90, 94, 99, 103, 104, 117, 117, 119, 121, 125, 132, 136, 137, 139, 141, 147, 148, 153, 185, 186, 186, 190, 192, 193, 195, 195, 199, 205, 211, 213, 214, 215, 217, 220, 220, 220, 221, 222, 226, 227, 237, 237, 238, 239, 240, 241, 248, 253, 259, 261, 277, 281, 285, 285, 297, 300, 305, 310, 333, 334, 339, 348], "ζ = 1/4*": [15, 17, 28, 39, 43, 47, 52, 52, 56, 59, 61, 62, 64, 70, 71, 72, 78, 80, 85, 86, 86, 87, 87, 89, 101, 104, 106, 115, 115, 118, 124, 124, 132, 136, 137, 141, 142, 144, 146, 153, 185, 185, 186, 191, 191, 192, 195, 198, 201, 205, 209, 210, 215, 216, 218, 220, 221, 222, 222, 225, 225, 229, 237, 238, 238, 239, 239, 243, 246, 251, 259, 259, 279, 281, 284, 285, 297, 299, 306, 310, 333, 334, 341, 346], "ζ = 1/2": [29, 29, 32, 32, 50, 50, 54, 54, 56, 56, 61, 61, 61, 61, 71, 71, 78, 78, 86, 86, 86, 86, 88, 88, 101, 101, 110, 110, 118, 118, 125, 125, 132, 132, 138, 138, 143, 143, 151, 151, 185, 185, 189, 189, 191, 191, 201, 201, 202, 202, 208, 208, 216, 216, 219, 219, 222, 222, 223, 223, 234, 234, 237, 237, 237, 237, 238, 238, 246, 246, 259, 259, 281, 281, 284, 284, 298, 298, 308, 308, 333, 333, 343, 343]}, "(0, ζ, 0)": {"ζ = 0": [0, 0, 0, 41, 41, 48, 51, 53, 56, 58, 63, 63, 64, 70, 72, 73, 79, 79, 82, 86, 86, 87, 90, 94, 99, 99, 104, 110, 117, 117, 121, 125, 132, 134, 136, 139, 141, 141, 148, 153, 185, 186, 190, 192, 193, 195, 195, 199, 204, 205, 211, 213, 214, 215, 217, 220, 220, 221, 222, 223, 226, 227, 237, 237, 238, 238, 240, 241, 253, 259, 260, 261, 279, 281, 285, 285, 297, 301, 305, 311, 331, 334, 339, 348], "ζ = 1/4*": [49, 53, 57, 62, 62, 64, 68, 68, 74, 79, 82, 82, 82, 83, 87, 90, 93, 98, 98, 101, 104, 104, 106, 112, 115, 116, 119, 121, 122, 122, 124, 126, 130, 130, 133, 134, 136, 137, 138, 141, 183, 185, 186, 191, 199, 201, 208, 208, 212, 214, 221, 221, 221, 222, 225, 226, 227, 228, 229, 232, 234, 234, 236, 239, 244, 244, 248, 249, 257, 262, 263, 266, 268, 272, 272, 275, 285, 289, 291, 300, 320, 320, 322, 323], "ζ = 1/2": [68, 68, 74, 74, 74, 74, 75, 75, 81, 81, 82, 82, 86, 86, 87, 87, 91, 91, 93, 93, 105, 105, 106, 106, 114, 114, 127, 127, 132, 132, 133, 133, 138, 138, 146, 146, 154, 154, 157, 157, 179, 179, 182, 182, 203, 203, 204, 204, 213, 213, 215, 215, 226, 226, 230, 230, 238, 238, 239, 239, 240, 240, 244, 244, 245, 245, 257, 257, 261, 261, 262, 262, 263, 263, 271, 271, 288, 288, 293, 293, 312, 312, 313, 313]}, "(0, 0, ζ)": {"ζ = 0": [0, 0, 0, 41, 41, 48, 51, 53, 56, 58, 63, 63, 64, 70, 72, 73, 79, 79, 82, 86, 86, 87, 90, 94, 99, 99, 104, 110, 117, 117, 123, 125, 133, 134, 136, 139, 141, 141, 148, 153, 186, 186, 190, 192, 193, 195, 195, 199, 204, 204, 211, 213, 214, 215, 217, 220, 220, 221, 222, 222, 223, 226, 227, 237, 237, 238, 239, 241, 253, 259, 260, 261, 279, 280, 285, 285, 297, 301, 301, 305, 331, 339, 348, 352], "ζ = 1/4*": [13, 16, 28, 36, 43, 46, 50, 57, 57, 60, 62, 64, 65, 67, 70, 71, 76, 77, 84, 86, 86, 88, 88, 89, 97, 99, 107, 112, 113, 121, 122, 126, 133, 133, 138, 140, 142, 143, 148, 152, 186, 186, 191, 191, 191, 194, 197, 199, 204, 204, 212, 213, 213, 214, 217, 218, 219, 221, 222, 222, 227, 227, 229, 237, 237, 238, 239, 240, 254, 258, 261, 261, 279, 280, 285, 285, 298, 301, 301, 304, 333, 338, 348, 351], "ζ = 1/2": [25, 25, 31, 31, 53, 53, 54, 54, 57, 57, 64, 64, 64, 64, 67, 67, 71, 71, 86, 86, 88, 88, 89, 89, 96, 96, 111, 111, 115, 115, 126, 126, 133, 133, 139, 139, 146, 146, 148, 148, 188, 188, 189, 189, 192, 192, 198, 198, 204, 204, 212, 212, 214, 214, 217, 217, 219, 219, 222, 222, 227, 227, 235, 235, 237, 237, 239, 239, 256, 256, 261, 261, 280, 280, 285, 285, 300, 300, 302, 302, 336, 336, 350, 350]}}, "density_of_states": {"bin_width_cm-1": 20, "percent_of_modes": [0, 1, 3, 10, 11, 7, 10, 4, 0, 6, 10, 12, 8, 6, 5, 3, 2, 0]}, "mean_frequency_cm-1": 175, "mean_frequency_by_element_cm-1": {"Sr": 107, "Dy": 108, "S": 226}, "debye_temperature_of_the_mean_frequency_K": 336, "widest_gap_cm-1": 20, "branch_groups": [{"branches": 40, "range_cm-1": [0, 159], "kinetic_energy_percent": {"Dy": 53, "Sr": 29, "S": 17}}, {"branches": 44, "range_cm-1": [179, 352], "kinetic_energy_percent": {"S": 93}}], "zero_point_energy_meV_per_atom": 32.5, "vibrational_free_energy_meV_per_atom": {"50 K": 32, "100 K": 28, "200 K": 9, "298 K": -20, "600 K": -154, "1000 K": -390}, "vibrational_entropy_J_per_K_mol_atoms": {"50 K": 3.7, "100 K": 11.4, "200 K": 24.3, "298 K": 33.3, "600 K": 50.1, "1000 K": 62.7}, "isochoric_heat_capacity_J_per_K_mol_atoms": {"50 K": 7.2, "100 K": 15.2, "200 K": 21.5, "298 K": 23.3, "600 K": 24.5, "1000 K": 24.8}, "isochoric_specific_heat_at_298_K_J_per_g_K": 0.301, "mean_on_site_force_constant_N_per_m": {"Sr": 64, "Dy": 139, "S": 103}, "rms_displacement_along_one_axis_at_298_K_Å": {"Sr": 0.101, "Dy": 0.085, "S": 0.091}, "rms_displacement_along_one_axis_at_0_K_Å": {"Sr": 0.045, "Dy": 0.035, "S": 0.052}, "rms_displacement_by_axis_at_298_K_Å": {"Sr": {"a": 0.111, "b": 0.09, "c": 0.1}, "Dy": {"a": 0.092, "b": 0.079, "c": 0.085}, "S": {"a": 0.097, "b": 0.085, "c": 0.092}}}, "ground_state": {"method": "r²SCAN", "program": "our DFT code", "energy_above_hull_meV_per_atom": 0, "magnetic_order_without_4f_moments": "none"}, "notes_on_the_results": {"notes": ["The zone's boundary is listed only where a wave doubles the cell. The softest mode there has 62% of its kinetic energy on Dy, 22% on S and 16% on Sr, and moves the atoms mostly along a."]}, "run_times": {"this_property": ["Our DFT code, r²SCAN single point, 115 runs: from 18 s (28 atoms, 48 k-points) to 1.7 min (56 atoms, 24 k-points) on 16 vCPUs (AMD EPYC), summing to 2.2 h.", "Our DFT code, r²SCAN DFPT permittivity and Born charges with their ground state (28 atoms, 24 k-points, 160-point k-mesh for the field's response in a reduced basis): 12 min on 16 vCPUs (AMD EPYC).", "phonopy, phonon spectrum and thermal properties from given force constants (28 atoms): 5 s on 4 vCPUs (AMD EPYC).", "phonopy, phonon density of states from given force constants (28 atoms): 3 s on 4 vCPUs (AMD EPYC).", "phonopy, phonon dispersion from given force constants (28 atoms): 2 s on 4 vCPUs (AMD EPYC).", "Together these used 38 vCPU-hours."]}}